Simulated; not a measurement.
{"formula": "Sb3As2", "space_group": "R-3m", "property": "orbital make-up of the electronic states", "method": {"name": "r²SCAN+rVV10, with Löwdin's projections of the states", "program": "our DFT code", "known_error": "In our tests on 61 crystals, our DFT code and VASP agreed within 0.05 eV on a centre and 1 point on a share nine times in ten, but another choice of orbitals often changes a share by 10 to 60% of itself, and typically moves a centre by 0.1 eV, or by 0.3 for an early metal's d and 0.7 for a metal's p."}, "notes": ["Our DFT code projects the states on free atoms' orbitals, made orthogonal by Löwdin's method, and our own script averages over energy, so counts and shares are approximate.", "A shell's centre is the mean energy of the middle 80% of its filled states, over all its element's atoms, and its marks are the means around their 10% and 90% points. Its count includes its share of the bonds, so a formally empty shell has one too.", "Energies are from the Fermi level, and states are counted down to −17 eV. A shell may have gaps between its marks, so its centre is a mean and needn't be a level. Weight in a distant band can pull a mark far out, and the centre too.", "Densities of states are of both spins, and are converged to about 5%, except beside narrow peaks and in dips. Those at the Fermi level are averaged over about 0.1 eV, so beside a steep edge they take in its tail.", "The rest of the states lies in shells that aren't named, such as most elements' outer s, or in no orbital, as between the atoms.", "These states are calculated without spin–orbit coupling, which would split Sb 5p."], "structure": {"cell": {"a": 4.126, "c": 25.455}, "sites": [["Sb", "3a", 0, 0, 0], ["Sb", "6c", 0, 0, 0.2027], ["As", "6c", 0, 0, 0.3976]], "relaxed_in": "r²SCAN+rVV10", "starting_structure": "a calculated one from the Alexandria database"}, "values": {"filled_shells": {"Sb 5s": {"electrons_per_atom": 1.8, "centre_eV": -9.18, "lower_mark_eV": -12.5, "upper_mark_eV": -3.6}, "Sb 5p": {"electrons_per_atom": 3.0, "centre_eV": -3.53, "lower_mark_eV": -9.4, "upper_mark_eV": -0.7}, "As 4s": {"electrons_per_atom": 1.8, "centre_eV": -10.87, "lower_mark_eV": -13.1, "upper_mark_eV": -4.6}, "As 4p": {"electrons_per_atom": 3.4, "centre_eV": -3.55, "lower_mark_eV": -8.3, "upper_mark_eV": -1.0}}, "states_at_the_fermi_level_per_eV_per_atom": 0.45, "mean_states_per_eV_per_atom_in_ranges_from_the_fermi_level": {"−1.5 to 0 eV": 0.47, "−0.3 to 0 eV": 0.46, "0 to 0.3 eV": 0.44, "0 to 1.5 eV": 0.42}, "shares_at_the_fermi_level_percent": {"Sb 5p": 51, "As 4p": 34, "Sb 5s": 8, "As 4s": 5, "the rest": 3}, "states_at_the_fermi_level_per_eV_per_atom_of_its_element": {"Sb 5s": 0.057, "Sb 5p": 0.38, "As 4s": 0.052, "As 4p": 0.38}}, "ground_state": {"method": "r²SCAN+rVV10", "program": "our DFT code", "energy_above_hull_meV_per_atom": 78, "magnetic_order": "none"}, "notes_on_the_results": {"notes": ["Within 1.5 eV of the Fermi level the density of states, per eV and atom and averaged over about 0.1 eV, is highest (0.52) at −1.05 eV. Within 1.5 eV of the Fermi level it is lowest (0.35) at the upper end of that range."]}, "run_times": {"this_property": ["Our DFT code, r²SCAN+rVV10 single point with density of states (5 atoms, 10×10×10 k-mesh, 19×19×19 k-mesh for the density of states): 19 s on 16 vCPUs (AMD EPYC)."]}}